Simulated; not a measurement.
{"formula": "Fr3OsF7", "space_group": "P4/mbm", "property": "Bader charges", "method": {"name": "r²SCAN, with Bader's analysis of the density", "program": "our DFT code", "known_error": "In our tests on over 100 crystals, our DFT code's and VASP's mean charges of an element differed by 0.01 e in the median, and by about 0.3 e at most, in perchlorates, where our DFT code's match a calculation with all the electrons."}, "notes": ["Sites are numbered by element in the order of the structure's list, and are given only where an element's atoms differ by 0.05 e or more.", "A Bader charge is not an oxidation state: in a salt it's usually smaller, and in an alloy it also counts how the atoms share the space.", "Our own script averages the atoms' charges, and gives any maximum of the density on a bond between two like atoms of a non-metal or metalloid to those atoms.", "The values leave out spin–orbit coupling.", "The remaining notes are on the crystal's structure and ground state.", "Nearly all the compounds of Fr from which the hull is built are copies of like elements' compounds, so a missing competing phase is likelier than usual.", "The magnetic orders were compared without spin–orbit coupling, which is strong on Os, and can change which is lowest.", "r²SCAN can choose the wrong magnetic order, or give one to a crystal that really has none."], "caution": "The crystal's structure or ground state is in some doubt; see the notes after the results.", "values": {"mean_charges_e": {"Fr": 0.94, "Os": 2.32, "F": -0.74}, "charges_of_unlike_sites_e": {"F1": -0.9, "F2": -0.71, "F3": -0.7}, "mean_basin_volumes_Å3": {"Fr": 39.2, "Os": 11.7, "F": 15.9}}, "structure": {"cell": {"a": 8.658, "c": 6.419}, "sites": [["Fr", "2a", 0, 0, 0], ["Fr", "4h", 0.1897, 0.6897, 0.5], ["Os", "2d", 0, 0.5, 0], ["F", "2b", 0, 0, 0.5], ["F", "4g", 0.161, 0.661, 0], ["F", "8k", 0.3869, 0.8869, 0.212]], "relaxed_in": "r²SCAN", "starting_structure": "a guess, made by putting other elements into another crystal's structure, with its cell estimated from like compounds, by learned potentials and a fit to DFT's volumes"}, "ground_state": {"method": "r²SCAN", "program": "our DFT code", "energy_above_hull_meV_per_atom": 0, "magnetic_order": "ferromagnetic", "kind_of_order_is_decided_in_this_method": false}, "notes_on_the_results": {"notes": ["The remaining notes are on the crystal's structure and ground state.", "The magnetic order is undecided, since the lowest states are too close to rank with confidence.", "The gap depends on the order: in r²SCAN and on the same k-points, another state, with opposed spins and no net moment, has a gap that is 0.06 eV wider.", "Without a U, the gap in r²SCAN of a compound with moments on an open d shell can be several times too narrow.", "By the formula's charges, its Os has four 5d electrons, and in an octahedron spin–orbit coupling usually leaves such an ion with no moment (J = 0). So the real crystal may well have no moments on Os, and no order of them. In our tests K₂OsBr₆ and Ba₂YIrO₆ kept their moments even with the coupling, though both are really non-magnetic (Warzanowski et al., doi:10.1103/PhysRevB.108.125120, 2023; and Hammerath et al., arXiv:1707.06027, 2017)."]}, "run_times": {"this_property": ["Our DFT code, r²SCAN single point with Bader charges (22 atoms, 72 k-points, spin-polarised): 48 s on 16 vCPUs (Intel Xeon)."]}}